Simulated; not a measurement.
{"film": "amorphous In–Ga–Zn oxide (In:Ga:Zn = 2:1:3)", "defect": "one or two trapped holes", "series": "Trapped holes in amorphous In–Ga–Zn oxide (In:Ga:Zn = 2:1:3), from site to site", "method": "Plane-wave PAW DFT in our DFT code, at the one k-point (¼, ¼, ¼) and at the film's own fixed lattice. r²SCAN found the structures, with the middle of a smooth cutoff at 330 eV in the searches and then at 540 eV. HSE06, DD-PBE0 and HISS are single points at those structures, at 510 eV. DD-PBE0 has 1/ε∞ = 0.26 of exact exchange, by the film's calculated ε∞, and HISS is a double range-separated hybrid. An even number of electrons was relaxed without spin, and then tested for a lower magnetic state in r²SCAN, but not in the hybrids. \"HSE06, relaxed\" is no single point, but has each structure converged again in HSE06. At each charge DFT relaxed starting structures about the site. Where a first round of those gave a form of the wanted sort, with an even number of electrons, a learned potential proposed more. The lowest form of that sort was taken, which needn't be the lowest in the cell. Where hops were searched, it then settled, step by step, into any lower minimum that it reaches with its charge kept, either over less than 0.2 eV or, if that minimum is no hop away, by a way no higher than its lowest hop. The film wasn't annealed about it. No atom comes or goes, and charge 0 is the perfect film. At +2 two O are bonded, as a peroxide. The first starts lay within about 3.5 Å of the chosen O, and were followed wherever they relaxed to. At +1 one hole is trapped, within 4.2 Å of the chosen O, and may lie on other atoms. A single hole counts as trapped if two atoms have at least 0.45 of its spin in r²SCAN, by Hirshfeld's moments. r²SCAN tends to spread a hole, and to distort the film too little about it. It may find none where a hybrid would, and the hybrids' single points may bind one too weakly. That, or a missed form, would make the correlation energy U too low. So a hole was also relaxed in HSE06 directly, with the metals pushed back from one O near the defect, and the spin set there. It began from r²SCAN's lowest minimum, or from the form with no hole, and r²SCAN's starts may include its result. In \"HSE06, relaxed\", levels and comparisons between sites take the lower of the two forms, unless that hole went over 4.2 Å away. Where it's over 0.1 eV the lower, those comparisons leave out the other methods' values that involve this charge, as a film's means always do. They leave out those values in every method where HSE06's hole didn't stay at the defect, and r²SCAN's lies over 0.2 eV above one that spread or went elsewhere. A formation energy has the Fermi level at the same method's conduction edge and has Kumagai and Oba's correction for a charge's images. A level (q/q′) is the Fermi level at which those charges' lowest forms tie. Unless they say otherwise, levels are counted from the same method's conduction edge in the perfect cell, with its atoms at rest, so a positive one is in the band. The valence edge is that cell's highest filled level, and a level under it means that the holes would rather be in the band. Two charges' forms may lie at different places, and what is calculated from both then includes the energy of that move. The edges are from a 2×2×2 mesh through Γ. Electrons that spread over more than a quarter of the atoms are the band's, and give no value. Atoms' charges and spins, lengths and harmonic wavenumbers are r²SCAN's, the last with all but the defect's own atoms held. A free energy adds the ideal gases, those atoms' modes and an O₂'s spin states, less the chosen O's three modes for each O of the film that those atoms include or replace, and no other change in the film's vibrations or edges. To see whether the glass itself had relaxed, each of r²SCAN's forms was undone and relaxed, which can miss a gain. A form one hop away wasn't, and may include one. It's the end of a hop that was recorded, and others may end lower. In, Ga and Zn count as bonded to O, F or N within 2.65, 2.35 and 2.5 Å, and to Cl within 0.35 more. Two anions are bonded within 2.1 Å, or 2.3 with Cl. A metal's count of O leaves out an added O₂. Its bond to O is broken or made if it passes that length by 0.15 Å on both sides. Coordinates are in Å from the middle of the defect's anions, or from the O that has most of a lone hole, as are a form's distances to the chosen site and to other forms. The film's change leaves out any atom that is added or taken out, with its bonds.", "film's_making": "The film is modelled by 7 cubic, periodic and stoichiometric cells of 162 atoms, with no surface and no hydrogen of their own. A learned potential cooled each from a melt, at 10 K/ps from 1,900 to 700 K, at no pressure. 3 more of this film's cells were dropped for beginning to crystallise. r²SCAN relaxed the cells to zero pressure, though a cube keeps a shear stress of about 1 GPa, and aged them: it put a vacancy (neutral, and +2) or a proton at each O, or a hydride beside each metal atom, relaxed, undid that and relaxed again, and kept any form that was over 0.04 eV lower with no O–O or metal–metal bond. A wider search can still find lower ones. A sputtered or ALD film isn't made so, and its structure may differ.", "known_errors": "At 30 sites of ten such defects in three compositions, r²SCAN's search was repeated with up to twice the starts and other random shakes. Of their 55 forms, 51 kept their energy within 0.05 eV. The other four differed by 0.3 to 0.5 eV (20 to 35% of r²SCAN's mean gap), two each way, so a search can miss a lower form. In cells four times as large, relaxed again in r²SCAN at the lower cutoff and with no new search, 55 formation energies moved by 0.13 eV, and 39 levels by 0.12 (root mean squares; both about 9% of that gap). Those of charged added O, of two holes and of two trapped electrons moved by up to 0.5. One lone hole spread further there. At the same structures, 16 r²SCAN levels differed in VASP by 0.04 eV, and 47 formation energies by 0.08 (root mean squares; 3 and 6% of that gap). From each method's conduction edge, 27 two-electron levels of added O, and of N, F or Cl in an O's place, lay on average 0.60 eV higher in r²SCAN than in the RPA with G₀W₀'s edge, and 0.42 higher in HSE06 (20 and 14% of G₀W₀'s gap). DD-PBE0's and HISS's differed from the RPA's by 2 and 4% of it (root mean squares).", "lab_check": "No energy or level of this defect in an amorphous film was compared with a measurement, so those and their trends with composition are unchecked. We found no sound measured energy of a peroxide of In, Ga or Zn. In crystals, the enthalpies of making Li₂O₂, SrO₂ and BaO₂ from their metals' oxides and O₂ were compared with measured ones, at 298 K and with r²SCAN's harmonic modes. HSE06's were too high by 0.29 eV for each added O (a root mean square; 49% of their size), which misses our bar of 0.2 eV, DD-PBE0's by 49%, HISS's by 41% and r²SCAN's by 27%. HSE06's changes between metals were off by 17% of the measured changes, within our bar of 50%. In crystalline β-Ga₂O₃ a spin resonance is put down to a hole that traps itself on one O, though that is disputed. r²SCAN's search found none there, which is a miss. HSE06's direct relaxation was added after that, and so doesn't count, but traps one, with its level 0.14 eV (3% of the gap) over the valence edge. HSE06's gap of amorphous InGaZnO₄ is 21% under measured ones, and DD-PBE0's and HISS's are 8 to 9% over.", "cell": {"atoms": "In24 Ga12 Zn36 O90", "side_Å": 12.63, "film's_density_g/cm³": 6.06}, "site": "cell 2, site 95, an O that was chosen for having the largest share of its cell's highest filled level in r²SCAN", "that_O_in_the_perfect_film": {"its_metals_(and_how_many_O_each_has)": "Zn at 2.00 Å (5 O), Zn at 2.00 Å (4 O), Zn at 2.05 Å (4 O), In at 2.14 Å (5 O)", "Bader_charge_e": -1.29, "electron's_potential_energy_over_the_mean_at_O_eV": 0.64, "atoms_within_3.5_Å_of_it_xyz": "O 0.00 0.00 0.00; Zn 1.13 1.61 0.37; Zn 0.86 -1.79 0.25; Zn -1.25 -0.03 -1.63; In -1.73 0.10 1.26; O -0.28 -0.97 2.47; O -2.33 1.24 -0.52; O 1.74 -1.75 -1.51; Zn 1.88 -0.01 -2.22; O 1.85 1.76 -1.45; O 2.49 -1.00 1.21; Ga 1.45 -0.44 2.64; O 0.05 0.46 -3.12; O -0.05 3.19 0.62; O 1.71 1.38 2.45; O -1.44 -1.83 -2.37; O -2.87 -1.57 0.82; O -0.30 -3.42 0.23"}, "cell's_gap_eV": {"r²SCAN": 1.14, "HSE06": 2.24, "DD-PBE0": 3.03, "HISS": 3.15, "HSE06, relaxed": 2.3}, "calculated_static_permittivity_in_the_correction": 14.4, "charges": [{"charge": "+2", "starting_structures": "49, of which 3 shared their charge with a band, or had no bond to hold it", "it_is": "a peroxide ion", "bonds": ["O–O at 1.502 Å"], "its_anions": [{"atom": "O", "its_metals_(and_how_many_O_each_has)": "Zn at 2.16 Å (4 O), In at 2.22 Å (5 O)", "Bader_charge_e": -0.67}, {"atom": "O", "its_metals_(and_how_many_O_each_has)": "Ga at 1.90 Å (4 O), Zn at 2.18 Å (5 O), Zn at 2.22 Å (4 O)", "Bader_charge_e": -0.76}], "from_the_chosen_site_Å": 1.7, "film's_change": {"furthest_move": "O by 1.24 Å", "move_over_0.5_Å": "2 O, 1 In and 1 Zn", "bonds_broken": "1 In–O and 2 Zn–O", "bonds_made": "1 In–O and 2 Zn–O"}, "atoms_within_3.5_Å_xyz": "O -0.23 0.57 -0.43; O 0.23 -0.57 0.43; Ga 1.90 0.10 1.05; Zn 1.31 -1.74 -1.06; In -2.43 0.81 -0.21; Zn 1.19 2.09 -0.98; Zn -0.57 -1.41 2.32; O 2.81 -0.46 -0.45; O 2.00 1.90 0.88; O -2.75 -1.08 -0.93; Zn -1.86 -2.73 -0.51; O -0.17 -3.04 -1.40; O -2.16 2.45 1.03; O -0.76 0.17 3.37; O -2.18 1.71 -2.14", "its_own_atoms'_wavenumbers_cm⁻¹": [834, 520, 415, 295, 218, 168], "formation_energy_eV": {"r²SCAN": 2.5, "HSE06": 2.83, "DD-PBE0": 3.53, "HISS": 3.83, "HSE06, relaxed": 2.87}, "of_which_the_images'_correction_in_r²SCAN_eV": 0.38}, {"charge": "+1", "starting_structures": "12, of which 12 spread the hole over many atoms", "no_form_in_r²SCAN": "r²SCAN found none here.", "the_hole_as_it_relaxed_in_HSE06_directly,_with_that_method's_lengths_and_spins": {"atoms_with_at_least_0.1_of_the_hole's_spin": [{"atom": "O", "its_metals_(and_how_many_O_each_has)": "Zn at 2.09 Å (5 O), Zn at 2.16 Å (4 O), In at 2.18 Å (5 O)", "spin": 0.72}, {"atom": "O", "its_metals_(and_how_many_O_each_has)": "Ga at 1.84 Å (4 O), Zn at 1.99 Å (4 O), In at 2.21 Å (5 O)", "spin": 0.18, "from_the_first_Å": 2.3}], "from_the_chosen_site_Å": 0.3, "from_the_other_charges'_forms_Å": {"+2": 1.5}, "film's_change": {"furthest_move": "Zn by 0.44 Å", "bonds_broken": "1 Zn–O"}, "formation_energy_eV": {"HSE06, relaxed": 1.72}}}], "levels_from_the_conduction_edge_eV": {"(+2/0)": {"r²SCAN": -1.25, "HSE06": -1.41, "DD-PBE0": -1.77, "HISS": -1.92, "HSE06, relaxed": -1.43}, "(+2/+1)": {"HSE06, relaxed": -1.14}, "(+1/0)": {"HSE06, relaxed": -1.72}}, "those_levels_over_the_valence_edge_eV": {"(+2/0)": {"r²SCAN": -0.11, "HSE06": 0.83, "DD-PBE0": 1.26, "HISS": 1.23, "HSE06, relaxed": 0.86}, "(+2/+1)": {"HSE06, relaxed": 1.15}, "(+1/0)": {"HSE06, relaxed": 0.57}}, "correlation_energy_U,_the_second_electron's_level_less_the_first's_eV": {"HSE06, relaxed": -0.58}, "notes": ["In r²SCAN the level (+2/0) is under the valence edge, so that charge's holes would rather be in the band."], "note_on_the_runs": "A run of rough relaxations has up to four, with the time of all and the steps of the longest.", "run_times": ["rough r²SCAN relaxations of a search, in our DFT code, 32 runs (162 atoms): 176 to 3,027 s each on 4 vCPUs (AMD EPYC, Intel Xeon).", "relaxations with a learned potential, and not DFT (162 atoms): 6 s on one shared H100.", "r²SCAN relaxation and single point, in our DFT code, 2 runs (162 atoms): 202 to 212 s each on 8 vCPUs (AMD EPYC).", "single points in HSE06, DD-PBE0, HISS, with the search for lower states, in our DFT code (162 atoms): 58 s on one H100.", "HSE06 relaxation and single point, in our DFT code, 2 runs (162 atoms): 23 to 51 s each on one H100.", "r²SCAN force constants by finite differences, in our DFT code, 2 runs (162 atoms): 228 to 368 s each on 8 vCPUs (AMD EPYC).", "rough r²SCAN relaxations of a search, in our DFT code (162 atoms): 32 s on 8 vCPUs (AMD EPYC).", "single points in HSE06, DD-PBE0, HISS, with the search for lower states, in our DFT code (162 atoms): 574 s on 16 vCPUs (AMD EPYC).", "HSE06 relaxation and single point, in our DFT code (162 atoms): 355 s on 16 vCPUs (AMD EPYC).", "single points in r²SCAN, HSE06, DD-PBE0, HISS, with the search for lower states, in our DFT code (162 atoms): 3,157 s on 32 vCPUs (Intel Xeon).", "single points in HSE06, with the search for lower states, in our DFT code (162 atoms): 38 s on one H100."]}